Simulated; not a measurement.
{"material": "amorphous Si₇₂B₂₈ oxide", "family": "silicate glasses and oxynitrides", "design": {"base": "Si", "second": "B", "second_percent": 28, "third": null, "third_percent": 0, "fourth": null, "fourth_percent": 0, "nitrogen": 0}, "nominal_atomic_percent": {"B": 9.79, "O": 65.03, "Si": 25.17}, "method": "One cell of this glass, which learned potentials quenched from the melt and DFT then relaxed. One cell's values scatter about the glass's. Springs kept the hot anions from pairing. So fast a quench leaves more disorder than a real glass has, and the composition may really crystallise or unmix. VASP then calculated the cells in r²SCAN+rVV10 at one k-point, without spin. A cell counts as relaxed if no force is over 0.15 eV/Å. A learned potential proposes how the ions follow a strain or a field, and directions in which it slides are pinned. That can leave one cell's modulus a fifth too high. The moduli are Voigt's averages, an upper bound. Neighbours are counted within 1.32 times the cation's usual distance to its three nearest anions, and their means are over the cations. The mean bond length averages each kind of bond's median. The formation energy is from the elements' crystals and molecules, whose runs had their own cutoff and k-meshes, with no correction. The electrons' responses are plain r²SCAN's. The spectrum is of independent electrons on a finer mesh, with the empty bands raised by HSE06's shift. Tauc's line is fitted where α is 30,000 to 200,000 per cm, and no gap is given where it ends well below the cells' lowest transitions. The index is at 633 nm, from ε∞ in a finite field, with that spectrum's dispersion.", "check_against_measurements": {"summary": "Against measurements on dense films and bulk glasses of oxides and oxynitrides, this method's mean error, and its root-mean-square error in a change, were: density 1% low and 5% (45 cases); Young's modulus 18% low and 21% (29 cases); index 1% high and 3% (34 cases); dielectric constant κ 3% low and 37% (76 cases); Tauc gap 13% low and 23% (31 cases, and 1 with no value). Over amorphous materials of all sorts, they were 1% high and 2% for 50 bond lengths, and 1% high and 13% for 53 coordination numbers. No formation energy or thermal conductivity was compared.", "properties": {"density": {"bar": "met", "least_change_taken_as_resolved": "12%"}, "Young's modulus": {"bar": "missed, with an error in a change of 21% (23% among films), against a bar of 11% and 64% for predicting no change", "least_change_taken_as_resolved": "26%"}, "refractive index": {"bar": "missed, with an error in a change of 4.1% among films, against a bar of 3.5% and 19% for predicting no change", "least_change_taken_as_resolved": "7%"}, "dielectric constant κ": {"bar": "missed, with an error in a change of 37% (45% among films), against a bar of 15% and 90% for predicting no change", "least_change_taken_as_resolved": "57%"}, "Tauc gap": {"bar": "missed, with an error in a change of 23%, against a bar of 9% and 39% for predicting no change", "least_change_taken_as_resolved": "26%"}, "mean bond length": {"bar": "missed, with an error in a change of 2.7% among films, against a bar of 2% and 22% for predicting no change", "least_change_taken_as_resolved": "4%"}, "mean coordination number": {"bar": "missed, with an error in a change of 13% (15% among films), against a bar of 10% and 69% for predicting no change", "least_change_taken_as_resolved": "17%"}}}, "atoms_in_the_cell": {"B": 10, "O": 65, "Si": 25}, "density_g_per_cm3": 2.173, "youngs_modulus_gpa": 53.44, "mean_coordination": 3.714, "mean_bond_length_angstrom": 1.563, "formation_energy_ev_per_atom": -2.824, "static_dielectric_constant": 3.889, "refractive_index": 1.475, "tauc_gap_ev": 7.794, "bulk_modulus_gpa": 30.661, "shear_modulus_gpa": 22.092, "electronic_dielectric_constant": 2.151, "hse06_gap_between_levels_at_gamma_ev": 6.285, "failures": [], "structure_from_the_learned_potential": {"cubic_cell_side_angstrom": 11.215, "positions_angstrom": {"B": [[5.44, 5.646, 7.237], [5.213, 6.462, 4.969], [2.532, 0.035, 1.432], [2.02, 0.025, 10.017], [8.283, 10.675, 9.139], [3.691, 5.321, 3.421], [11.098, 3.868, 3.261], [5.796, 3.231, 1.011], [11.049, 4.58, 0.891], [2.475, 6.603, 1.679]], "O": [[8.958, 7.707, 2.788], [7.126, 10.452, 8.35], [11.171, 4.388, 4.512], [4.683, 6.185, 6.214], [2.912, 5.455, 2.293], [9.819, 4.992, 0.462], [7.158, 3.365, 0.783], [8.24, 3.182, 3.15], [2.372, 1.691, 7.144], [7.447, 5.649, 2.384], [7.557, 7.562, 0.578], [6.722, 5.203, 7.08], [4.884, 5.507, 8.444], [2.396, 10.106, 9.316], [0.273, 8.291, 2.721], [1.668, 6.571, 0.563], [9.93, 9.533, 4.392], [4.528, 2.964, 6.314], [7.289, 9.906, 4.554], [5.026, 1.821, 4.019], [2.805, 7.833, 2.154], [3.331, 0.842, 2.211], [0.82, 4.191, 0.009], [7.616, 5.416, 10.293], [4.067, 2.517, 8.904], [1.819, 10.258, 2.037], [2.984, 9.251, 6.853], [0.108, 4.685, 2.215], [5.336, 6.835, 10.606], [8.887, 0.589, 3.591], [4.852, 8.89, 4.932], [4.431, 6.384, 3.856], [0.598, 3.374, 8.307], [9.068, 3.07, 10.158], [8.923, 11.201, 6.164], [6.377, 4.002, 4.804], [8.596, 2.102, 7.733], [9.819, 5.167, 8.953], [10.719, 2.552, 3.058], [2.179, 8.939, 4.403], [8.485, 8.146, 6.706], [9.477, 2.392, 5.356], [10.569, 6.972, 4.764], [8.818, 5.122, 5.426], [1.068, 5.813, 9.196], [1.272, 1.005, 9.416], [5.323, 0.444, 9.963], [4.885, 0.565, 7.385], [3.476, 11.108, 4.832], [3.234, 7.555, 9.03], [11.15, 5.479, 6.807], [4.899, 2.669, 0.186], [11.019, 1.161, 7.201], [6.587, 6.55, 4.863], [8.471, 0.581, 9.849], [5.572, 3.772, 2.264], [3.712, 4.138, 4.118], [5.297, 10.589, 3.006], [7.299, 7.74, 9.148], [4.86, 9.428, 8.625], [2.428, 0.253, 0.089], [6.365, 8.187, 2.771], [9.119, 9.615, 9.047], [6.64, 2.549, 9.34], [3.284, 5.216, 10.37]], "Si": [[0.062, 4.915, 8.298], [3.29, 9.067, 8.445], [4.912, 3.253, 4.76], [8.743, 10.569, 4.678], [8.202, 8.577, 8.131], [1.015, 1.826, 8.038], [9.046, 4.677, 10.278], [1.767, 8.862, 2.835], [7.238, 5.215, 5.542], [8.179, 2.089, 9.285], [4.163, 6.334, 9.599], [4.246, 0.505, 3.516], [9.314, 2.136, 3.766], [5.533, 10.866, 8.564], [7.226, 4.07, 2.296], [1.708, 5.421, 10.631], [10.402, 5.51, 5.385], [3.949, 1.928, 7.388], [5.221, 2.078, 9.939], [5.977, 9.353, 3.812], [10.215, 8.111, 3.696], [6.952, 6.88, 10.468], [9.534, 1.41, 6.626], [7.557, 7.267, 2.173], [3.377, 9.539, 5.302]]}}, "structure_relaxed_by_dft": {"cubic_cell_side_angstrom": 11.224, "positions_angstrom": {"B": [[5.452, 5.66, 7.252], [5.217, 6.479, 4.977], [2.547, 0.042, 1.43], [2.035, 0.028, 10.025], [8.306, 10.69, 9.152], [3.695, 5.325, 3.429], [11.106, 3.857, 3.267], [5.797, 3.24, 1.011], [11.053, 4.582, 0.885], [2.474, 6.605, 1.685]], "O": [[8.965, 7.71, 2.8], [7.134, 10.444, 8.364], [11.185, 4.39, 4.514], [4.697, 6.216, 6.232], [2.905, 5.455, 2.307], [9.824, 5.008, 0.454], [7.165, 3.39, 0.775], [8.243, 3.179, 3.147], [2.376, 1.683, 7.148], [7.453, 5.655, 2.393], [7.56, 7.56, 0.587], [6.734, 5.207, 7.087], [4.894, 5.511, 8.459], [2.419, 10.123, 9.316], [0.267, 8.315, 2.722], [1.675, 6.572, 0.56], [9.927, 9.539, 4.407], [4.539, 2.961, 6.318], [7.279, 9.92, 4.572], [5.045, 1.816, 4.026], [2.8, 7.838, 2.16], [3.34, 0.848, 2.221], [0.816, 4.198, 11.221], [7.623, 5.436, 10.281], [4.07, 2.512, 8.908], [1.837, 10.269, 2.033], [2.989, 9.25, 6.856], [0.099, 4.662, 2.209], [5.34, 6.836, 10.621], [8.872, 0.584, 3.608], [4.851, 8.883, 4.936], [4.431, 6.39, 3.866], [0.613, 3.376, 8.314], [9.069, 3.08, 10.176], [8.925, 11.213, 6.179], [6.398, 3.994, 4.816], [8.608, 2.104, 7.745], [9.838, 5.158, 8.956], [10.719, 2.539, 3.07], [2.179, 8.952, 4.399], [8.409, 8.177, 6.694], [9.471, 2.397, 5.362], [10.59, 6.979, 4.763], [8.835, 5.134, 5.425], [1.079, 5.819, 9.197], [1.274, 1.001, 9.421], [5.333, 0.439, 9.965], [4.898, 0.564, 7.387], [3.493, 11.113, 4.84], [3.243, 7.559, 9.045], [11.167, 5.478, 6.809], [4.907, 2.665, 0.185], [11.027, 1.169, 7.206], [6.597, 6.547, 4.861], [8.47, 0.59, 9.857], [5.578, 3.78, 2.273], [3.734, 4.142, 4.131], [5.295, 10.588, 3.009], [7.293, 7.785, 9.177], [4.867, 9.429, 8.612], [2.448, 0.248, 0.085], [6.373, 8.189, 2.784], [9.136, 9.629, 9.027], [6.644, 2.549, 9.345], [3.29, 5.208, 10.379]], "Si": [[0.074, 4.917, 8.301], [3.292, 9.068, 8.45], [4.931, 3.25, 4.765], [8.738, 10.572, 4.698], [8.157, 8.625, 8.124], [1.02, 1.825, 8.045], [9.051, 4.691, 10.281], [1.765, 8.878, 2.829], [7.254, 5.218, 5.548], [8.187, 2.1, 9.296], [4.168, 6.333, 9.614], [4.257, 0.506, 3.521], [9.309, 2.131, 3.771], [5.539, 10.866, 8.567], [7.234, 4.078, 2.295], [1.713, 5.42, 10.636], [10.422, 5.517, 5.388], [3.954, 1.928, 7.389], [5.225, 2.077, 9.945], [5.977, 9.356, 3.821], [10.225, 8.122, 3.701], [6.955, 6.896, 10.476], [9.542, 1.414, 6.631], [7.564, 7.271, 2.181], [3.376, 9.542, 5.305]]}}, "run_times": ["melt and quench on the learned potential PET-MAD-S 1.6, 6 runs (100 to 103 atoms): 3,117 to 4,830 s each on 4 vCPUs (AMD EPYC, Intel Xeon).", "r²SCAN+rVV10 relaxation in VASP, 6 runs (100 to 103 atoms): 241 to 648 s each on 16 vCPUs (AMD EPYC, Intel Xeon).", "r²SCAN response to a field in VASP, 4 runs (100 to 103 atoms): 569 to 1,687 s each on 16 vCPUs (AMD EPYC, Intel Xeon).", "r²SCAN response to a field in VASP (again, by damped steps, as the Born charges had missed their sum rule), 3 runs (100 to 103 atoms): 1,011 to 1,129 s each on 16 vCPUs (Intel Xeon).", "r²SCAN+rVV10 force constants in VASP, 4 runs (100 to 103 atoms): 409 to 739 s each on 16 vCPUs (AMD EPYC, Intel Xeon).", "r²SCAN+rVV10 elastic constants in VASP, 6 runs (100 to 103 atoms): 703 to 1,034 s each on 16 vCPUs (AMD EPYC, Intel Xeon).", "HSE06 levels in VASP, 4 runs (100 to 103 atoms): 112 to 147 s each on 16 vCPUs (AMD EPYC, Intel Xeon).", "r²SCAN optical spectrum in VASP, 4 runs (100 to 103 atoms): 348 to 717 s each on 16 vCPUs (AMD EPYC, Intel Xeon)."]}